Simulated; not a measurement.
{"formula": "Li2Cd2TeO6", "space_group": "C2/m", "property": "effective masses", "method": {"name": "r²SCAN without spin–orbit coupling or phonons, as the bare bands' conductivity masses, averaged over each edge's carriers at 300 K", "program": "The DFT code and BoltzTraP2 26.3.1", "known_error": "We have no test on bands as narrow as its holes', whose masses depend strongly on the functional, and whose real carriers often hop as small polarons, while in our tests the electrons' masses of 12 semiconductors were 8% off HSE06's."}, "notes": ["A carrier's mass is the harmonic mean over directions.", "The distance to the next band is the least at one k-point, among the states within 0.1 eV of the edge.", "Coordinates of k are in the reciprocal axes of the conventional cell.", "The remaining notes are on the crystal's structure and ground state.", "The gap of an oxide of Zn, Cd, In or tetravalent Sn in r²SCAN is often half the real one."], "structure": {"cell": {"a": 5.664, "b": 9.715, "c": 5.231, "beta": 104.92}, "sites": [["Li", "4g", 0, 0.1348, 0], ["Cd", "4h", 0, 0.3372, 0.5], ["Te", "2c", 0, 0, 0.5], ["O", "4i", 0.2191, 0, 0.2714], ["O", "8j", 0.1884, 0.1447, 0.719]], "relaxed_in": "r²SCAN", "starting_structure": "a calculated one from the Alexandria database"}, "values": {"electron_mass_mₑ": 0.39, "electron_masses_by_direction_mₑ": {"along b": 0.34, "at 7° from a": 0.36, "at 7° from the normal to the ab plane": 0.51}, "electron_density_of_states_mass_mₑ": 0.39, "effective_density_of_conduction_states_at_300_K_per_cm3": 6.1e+18, "conduction_bottom_at": "Γ", "distance_to_the_next_conduction_band_eV": 3.32, "hole_mass_mₑ": 5.2, "hole_masses_by_direction_mₑ": {"along b": 3.3, "at 7° from [101]": 5.7, "at 2° from [10−1]": 11}, "hole_density_of_states_mass_mₑ": 6.2, "effective_density_of_valence_states_at_300_K_per_cm3": 3.9e+20, "valence_top_at": "zone-boundary point k = (0, 1, 0)", "distance_to_the_next_valence_band_eV": 0.24}, "ground_state": {"method": "r²SCAN", "program": "dft", "energy_above_hull_meV_per_atom": 67, "magnetic_order": "none"}, "run_times": {"this_property": ["r²SCAN single point with band energies, 2 runs (11 atoms, 80 k-points): 17 s (bands at 125 k-points) and 23 s (bands at 118 k-points) on 4 vCPUs (Intel Xeon).", "r²SCAN single point with band energies, 3 runs (11 atoms, 80 k-points): from 7 s to 13 s (both of those: bands at 320 k-points) on 16 vCPUs (Intel Xeon), summing to 29 s.", "BoltzTraP2, band interpolation and Boltzmann transport (11 atoms, 3 bands, 507 irreducible k-points): 8 s on 4 vCPUs (AMD EPYC).", "Together these used 11 vCPU-minutes."]}}